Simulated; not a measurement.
{"formula": "LuSeBr", "space_group": "Pmmn", "property": "electric field gradients and quadrupole couplings", "method": {"name": "r²SCAN+rVV10", "program": "dft", "known_error": "In our tests on 74 crystals, 83 quadrupole couplings of various elements lay typically 10% from the measured ones, and within 25% four times in five, though small ones can be far off."}, "notes": ["The gradients are for atoms at rest. Vzz is the tensor's principal value of largest size. A coupling is the size of eQVzz/h, for the isotope's tabulated quadrupole moment Q (Stone, IAEA, INDC(NDS)-0833, 2021).", "Spin–orbit coupling is left out, which can move the gradients at and beside Lu. In our tests it moved some heavy elements' by next to nothing, and Bi's in Bi₂Se₃ by over half.", "The remaining notes are on the crystal's structure and ground state.", "The gap in r²SCAN+rVV10 is typically 20 to 30% too narrow, by our tests."], "caution": "The crystal's structure or ground state is in some doubt; see the notes after the results.", "structure": {"origin_choice": 2, "cell": {"a": 3.986, "b": 5.524, "c": 7.901}, "sites": [["Lu", "2a", 0.25, 0.25, 0.1399], ["Se", "2b", 0.25, 0.75, 0.109], ["Br", "2b", 0.25, 0.75, 0.6207]], "relaxed_in": "r²SCAN+rVV10", "starting_structure": "a calculated one, made by putting other elements into a structure from the Materials Project or the Crystallography Open Database and relaxing it with the learned potential PET-OMat"}, "values": {"sites": {"Lu": {"Vzz_1e21_V_per_m2": 3.39, "asymmetry": 0.76, "isotope": "175Lu", "quadrupole_coupling_size_MHz": 286, "highest_NQR_line_MHz": 57.5}, "Se": {"Vzz_1e21_V_per_m2": 2.85, "asymmetry": 0.17}, "Br": {"Vzz_1e21_V_per_m2": -10.8, "asymmetry": 0.35, "Vzz_axis": "along b", "isotope": "79Br", "quadrupole_coupling_size_MHz": 80.4, "highest_NQR_line_MHz": 41.0}}}, "ground_state": {"method": "r²SCAN+rVV10", "program": "dft", "energy_above_hull_meV_per_atom": 0, "magnetic_order": "none"}, "notes_on_the_results": {"notes": ["By Löwdin's projections, Br's p orbital along the axis of Vzz holds 1.84 electrons, and the two across it 1.75 each on average. These counts move charge from anions to cations, so they compare only between sites with like neighbours, and to about 0.03 electron. In our tests an imbalance of under 0.2 electron followed the gradient poorly.", "The remaining notes are on the crystal's structure and ground state.", "The crystal's relaxation moved far from the starting structure."]}, "run_times": {"this_property": ["r²SCAN+rVV10 single point with electric field gradients (6 atoms, 210 k-points): 19 s on 4 vCPUs (Intel Xeon).", "r²SCAN+rVV10 single point (6 atoms, 210 k-points): 29 s on 4 vCPUs (Intel Xeon).", "Together these used 3.2 vCPU-minutes."]}}